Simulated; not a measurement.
{"formula": "CaIn2SnTe4", "space_group": "P2/m", "property": "optical response and colour of a metal", "method": {"name": "r²SCAN+rVV10", "program": "dft", "known_error": "In our tests on 21 metals, its reflectance near 633 nm missed the measured one by 4 percentage points in the median, but by 19 to 28 in copper, TiN and AuAl₂, and in an earlier test by 38 in VN."}, "notes": ["The spectrum is that of independent particles, without local fields or spin–orbit coupling. The free electrons' damping isn't calculated, but taken as 0.1 eV. The transitions between bands are smeared by 0.1 eV, and their lifetimes, which would smooth peaks and dips, are left out.", "A reflectance is a flat surface's at normal incidence, and the colour is that of its mirror reflection in daylight. They and ε are means over polarisations. The film is free-standing and has that mean ε, and the sunlight is AM1.5G. The sphere is far smaller than the wavelength, and a value for a range is a mean over photon energy.", "The lowest plasmon is taken as the first energy at which ε₁ rises through zero with an ε₂ under 2, or under 5 if that zero is sharp. The strongest peak of energy loss can lie far higher."], "values": {"unscreened_plasma_energy_of_free_electrons_eV": 2.82, "least_unscreened_plasma_energy_over_polarisations_eV": 2.36, "polarisation_of_plasmon_and_onset": "in the direction in which the crystal conducts best", "lowest_plasmon_eV": 1.12, "interband_onset_eV": null, "width_of_clear_window_above_plasmon_eV": 0.0, "reflectance_percent": {"450 nm": 48, "550 nm": 49, "633 nm": 51, "650 nm": 51}, "permittivity_at_633_nm": {"ε1": 12, "ε2": 23}, "interband_ε2": {"0.5 eV": 36, "0.75 eV": 20, "1 eV": 7.8, "1.25 eV": 3.7, "1.5 eV": 4.8, "2 eV": 22, "3 eV": 13, "5 eV": 8.3}, "colour_CIELAB": {"L*": 75, "a*": 1, "b*": 2, "C*": 2}, "sunlight_absorbed_by_an_opaque_piece_percent": 54, "daylight_through_a_10_nm_film_percent": 23, "width_of_hyperbolic_range_eV": 0.0, "absorption_of_a_small_sphere_in_water_um2_per_um3": {"400 to 700 nm": 13, "700 to 1350 nm": 6.4}, "mean_interband_ε2_from_800_to_2500_nm": 13}, "structure": {"cell": {"a": 7.673, "b": 4.404, "c": 7.761, "beta": 109}, "sites": [["Ca", "1a", 0, 0, 0], ["In", "1f", 0, 0.5, 0.5], ["In", "1g", 0.5, 0, 0.5], ["Sn", "1e", 0.5, 0.5, 0], ["Te", "2m", 0.2475, 0, 0.7469], ["Te", "2n", 0.2491, 0.5, 0.252]], "relaxed_in": "r²SCAN+rVV10", "starting_structure": "a calculated one from the Alexandria database"}, "ground_state": {"method": "r²SCAN+rVV10", "program": "dft", "energy_above_hull_meV_per_atom": 96, "magnetic_order": "none"}, "notes_on_the_results": {"notes": ["The free electrons' plasma energy is 2.82 eV (3.2 at 42° from c, 2.9 along b and 2.4 at 23° from a). The plasmon is given for light polarised in the direction in which the crystal conducts best. With the transitions between bands, the lowest plasmon lies at 1.12 eV, where that polarisation's ε₁ rises through zero and ε₂, with the free electrons' part, is 4.2. With such a loss a zero counts only if its width is under a fifth of its energy, and this one's width is 0.20 eV, which depends on the assumed damping.", "Up to 8 eV, the mean ε₂ of the transitions between bands has a local peak of 22 at 2.0 eV. For light polarised in the direction in which the crystal conducts best, the ε₂ of the transitions between bands is already over 1 at 0.3 eV, the lowest energy that is looked at, so no onset is given. It is over 1 at the plasmon, so no clear window, in which it would stay under 1, opens there.", "Between 0.5 and 5 eV, a small sphere of it in water absorbs with its most prominent peak at 1.04 eV, where its cross-section for each volume is 15 μm² per μm³ and ε is −1.6 + 4.7i for the polarisation that absorbs most. By 5 eV that cross-section has risen further, to 60. The sphere's plasmon needs ε₁ near −3.5 and a small ε₂.", "From 3.49 eV to 3.89 eV, ε₁ is negative for one polarisation and positive for another, and that is the widest of several such stretches. But to count as hyperbolic it has to be larger in size than ε₂ in both, and no such range is 0.05 eV wide. Within that stretch it comes nearest at 3.72 eV, where ε is −1.6 + 12i along b and 1.2 + 13i nearly perpendicular to the bc plane."]}, "run_times": {"this_property": ["r²SCAN+rVV10 single point with independent-particle optics (8 atoms, 240 k-points, 120-point k-mesh for the optics, 130 bands, k·p interpolation between the k-points): 37 s on 16 vCPUs (AMD EPYC)."]}}